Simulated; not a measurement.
{"formula": "KH2SI", "space_group": "Pmma", "property": "relaxed structure and formation energy", "method": {"name": "r²SCAN+rVV10", "program": "dft", "known_error": "On layered crystals in our tests, it missed measured formation enthalpies by 0.08 eV per atom and volumes by 1.9% on average. Its competing phases and elements may have used any of our builds. Put on one zero, their energies agreed within 0.13 meV per atom in nine of ten, but about one magnetic run in fifty ended in another state."}, "notes": ["A learned potential took the relaxation's first steps, and DFT finished it. No distortion of lower symmetry was looked for, except any that an order of spins or orbitals brings, so the crystal may be unstable against one.", "The values with spin–orbit coupling rest on a further run, with no atom moved. All the others leave it out.", "The hull is built from a list of measured and predicted phases of these elements, in the same method. Most of those were relaxed by a learned potential and then loosely by DFT, which in a few left the potential's cell as it was.", "The formation energy leaves out zero-point energy, which matters with so much hydrogen.", "Our list of phases has no other structure of this formula, so none was compared.", "The gap in r²SCAN+rVV10 is typically 20 to 30% too narrow, by our tests.", "With spin–orbit coupling a gap in r²SCAN+rVV10 is usually too narrow, so it needn't be nearer the real one than the gap without."], "structure": {"cell": {"a": 9.267, "b": 4.915, "c": 6.459}, "sites": [["K", "2a", 0, 0, 0], ["H", "4k", 0.25, 0.1989, 0.5043], ["S", "2e", 0.25, 0, 0.3591], ["I", "2f", 0.25, 0.5, 0.8665]], "relaxed_in": "r²SCAN+rVV10", "before_relaxation": {"source": "a calculated one, made by putting other elements into a structure from the Materials Project or the Crystallography Open Database and relaxing it with the learned potential PET-OMat", "space_group": "Pmma", "cell": {"a": 9.434, "b": 4.921, "c": 6.899}, "sites": [["K", "2a", 0, 0, 0], ["H", "4k", 0.25, 0.1987, 0.4873], ["S", "2e", 0.25, 0, 0.3497], ["I", "2f", 0.25, 0.5, 0.8406]]}}, "values": {"formation_energy_eV_per_atom": -0.746, "energy_above_hull_meV_per_atom": 37, "cohesive_energy_eV_per_atom": 2.77, "band_gap_eV": 4.39, "gap_is_direct": false, "least_direct_gap_eV": 4.41, "density_g_per_cm3": 2.26, "volume_Å3_per_atom": 29.42, "magnetic_order": "none", "formation_energy_with_spin_orbit_eV_per_atom": -0.74, "band_gap_with_spin_orbit_eV": 4.16, "least_direct_gap_with_spin_orbit_eV": 4.16, "dimensions_of_bonding": 2, "is_polar": false, "nearest_neighbours_Å": {"H–S": 1.35, "H–I": 2.77, "K–S": 3.28}, "neighbours": {"K": "2 S at 3.28 Å and 4 I at 3.49 Å", "H": "1 S at 1.35 Å, facing 1 I at 2.77 Å (S–H···I 166°)", "S": "2 H at 1.35 Å (92° apart) and 2 K at 3.28 Å (K–S–K 90°)", "I": "2 H at 2.77 Å (bonded to other atoms) and 4 K at 3.49 Å"}, "lowest_mixture_of_other_formulas": [{"formula": "H2S", "space_group": "Pbcm", "share_of_atoms": 0.6, "formation_energy_eV_per_atom": -0.175, "structure_is_from": "the Materials Project"}, {"formula": "KI", "space_group": "Fm-3m", "share_of_atoms": 0.4, "formation_energy_eV_per_atom": -1.693, "structure_is_from": "the Materials Project"}], "energy_above_that_mixture_meV_per_atom": 37}, "notes_on_the_results": {"notes": ["The strongest bonds, judged by their lengths, form layers, and the shortest contact between those is H–I at 2.77 Å.", "The formation energy is relative to bcc K, H₂ molecules, orthorhombic S₈ and solid I₂.", "No moments survive from a start with parallel spins.", "The band gap is indirect, from the zone-boundary point k = (0.5, 0, 0) to Γ. The least direct gap lies at Γ. Here k is in the reciprocal axes of the conventional cell."]}, "run_times": {"relaxation_and_ground_state": ["r²SCAN+rVV10 single point, 2 runs (10 atoms): 8 s (24 k-points) and 12 s (36 k-points, spin-polarised) on 4 vCPUs (Intel Xeon).", "r²SCAN+rVV10 relaxation (10 atoms, 36 k-points, 8 steps): 20 s on 4 vCPUs (Intel Xeon).", "r²SCAN+rVV10 relaxation (10 atoms, 120 k-points, 2 steps): 9 s on 16 vCPUs (Intel Xeon).", "r²SCAN+rVV10 single point with band energies (10 atoms, 36 k-points, bands at 72 k-points): 5 s on 16 vCPUs (AMD EPYC).", "r²SCAN+rVV10 single point with band energies (10 atoms, 36 k-points, bands at 15 k-points): 10 s on 4 vCPUs (Intel Xeon).", "r²SCAN+rVV10+SOC single point with band energies, 2 runs (10 atoms, 24 k-points): 11 s (with a search for the band edges over many further k-points) and 14 s (bands at 14 k-points) on 16 vCPUs (Intel Xeon).", "Together these used 14 vCPU-minutes."]}}